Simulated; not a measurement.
{"formula": "Rb2Sr(CO3)2", "space_group": "R-3m", "property": "electric field gradients and quadrupole couplings", "method": {"name": "r²SCAN", "program": "dft", "known_error": "In our tests on 74 crystals, 83 quadrupole couplings of various elements lay typically 10% from the measured ones, and within 25% four times in five, though small ones can be far off."}, "notes": ["The gradients are for atoms at rest. Vzz is the tensor's principal value of largest size. A coupling is the size of eQVzz/h, for the isotope's tabulated quadrupole moment Q (Stone, IAEA, INDC(NDS)-0833, 2021).", "The remaining notes are on the crystal's structure and ground state.", "The gap in r²SCAN is typically 20 to 30% too narrow, by our tests."], "caution": "Some of these results are doubtful; see the notes after them.", "structure": {"cell": {"a": 5.603, "c": 19.216}, "sites": [["Rb", "6c", 0, 0, 0.2073], ["Sr", "3a", 0, 0, 0], ["C", "6c", 0, 0, 0.4131], ["O", "18h", 0.1329, 0.8671, 0.5867]], "relaxed_in": "r²SCAN", "starting_structure": "a calculated one, made by putting other elements into a structure from the Materials Project or the Crystallography Open Database and relaxing it with the learned potential PET-OMat"}, "values": {"sites": {"Rb": {"Vzz_1e21_V_per_m2": 5.28, "asymmetry": 0.0, "Vzz_axis": "along c", "isotope": "87Rb", "quadrupole_coupling_size_MHz": 17.0, "highest_NQR_line_MHz": 8.52}, "Sr": {"Vzz_1e21_V_per_m2": -0.27, "asymmetry": 0.0, "isotope": "87Sr", "quadrupole_coupling_size_MHz": 2.02, "highest_NQR_line_MHz": 0.337}, "C": {"Vzz_1e21_V_per_m2": 3.1, "asymmetry": 0.0}, "O": {"Vzz_1e21_V_per_m2": 12.2, "asymmetry": 0.99, "isotope": "17O", "quadrupole_coupling_size_MHz": 7.57, "highest_NQR_line_MHz": 2.01}}}, "ground_state": {"method": "r²SCAN", "program": "dft", "energy_above_hull_meV_per_atom": 5, "magnetic_order": "none"}, "notes_on_the_results": {"notes": ["Where the asymmetry is near 1, Vzz's sign and axis say little."]}, "run_times": {"this_property": ["r²SCAN single point with electric field gradients (11 atoms, 245 k-points): 6 s on 4 vCPUs (Intel Xeon)."]}}